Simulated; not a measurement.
{"material": "amorphous SiO₂/largely crystalline HfO₂ with an oxide layer of 75% Ag and 25% B", "family": "dipole layers between amorphous silica and largely crystalline hafnia", "design": {"dopant": "B", "codopant": "Ag", "share": 75}, "added_cations_1e14_per_cm2": {"Ag": 5.44, "B": 1.81}, "method": "Learned potentials made this structure. NEP89 quenched the two films, and PET-MAD relaxed them, and then, with every mass set to 25 u, melted the middle of the stack at 5000 K, held it at 3200 K for 4.5 ps, cooled it to 1400 K in 9 ps and then to 100 K, and relaxed it. r²SCAN at 500 eV (PAW, Γ point, dipole correction) then relaxed it for up to 12 steps, towards 0.12 eV/Å. Atoms tagged 0 stayed where the potentials put them, and those tagged 2 moved as one body. The undoped stacks' and crystalline oxides' values were calculated beforehand in the DFT code, with the same PAW files. A threshold shift is the vacuum step of a blank, which is the same stack with a layer of HfO₂, less this stack's.", "check_against_measurements": "This method missed its check: for six elements, differences between mean shifts were 0.32 V off, where 0.25 was allowed and predicting no change gives 0.44. That supports a large change's direction, and not its size. The other quantities are unchecked. No measured shift was compared for Ag. No measured shift was compared for B.", "limits": "There is no silicon channel, gate metal or fixed charge, and the layer was put at the interface by hand. The potentials have no explicit long-range electrostatics. PET-MAD's energies favour large dipoles more than r²SCAN's do, so it probably exaggerates differences between layers. The slab's free faces can set its gap. The melt's height is fixed by an assumed volume for each oxide, which the added thickness mostly repeats.", "note": "This is one small glass. Its step scatters from glass to glass by 0.6 to 1.2 V, depending on the layer, so only the mean of many is a prediction. A state's shares are as the DFT code divides it among the atoms, and another division would give other shares.", "zero_of_the_shifts": "The blank only adds HfO₂ to HfO₂, which should shift nothing, yet its vacuum step lies 0.26 ± 0.05 V from that of the stack with no layer, for an unknown cause. So the zero of these shifts is unsure by about that much, and those from the blank were mostly more negative than the measured ones.", "threshold_shift_of_all_cells_V": {"mean": -0.777, "standard_error": 0.094, "cells": 124, "mean_from_the_stack_with_no_layer": -0.51}, "r2SCAN": {"vacuum_step_hafnia_less_silica_eV": 1.816, "slab_gap_eV": 1.266, "highest_filled_state_shares": {"O": 0.92, "Si": 0.0, "Hf": 0.04, "Ag": 0.04, "B": 0.0}, "lowest_empty_state_shares": {"O": 0.46, "Si": 0.16, "Hf": 0.0, "Ag": 0.38, "B": 0.0}, "threshold_shift_V": -3.205, "largest_force_left_eV_per_angstrom": 0.079, "dopants": {"Ag": {"effective_coordination_number": 2.9, "oxygen_bond_angstrom": 2.284, "share_of_its_oxygens_on_Si": 0.65, "share_of_its_oxygens_on_Hf": 0.41}, "B": {"effective_coordination_number": 2.98, "oxygen_bond_angstrom": 1.378, "share_of_its_oxygens_on_Si": 0.17, "share_of_its_oxygens_on_Hf": 0.83}}, "Si_O_Si_bridges": 45, "oxygens_on_one_Si": 6, "O_O_bonds": 0}, "structure_from_the_learned_potentials": {"cell_angstrom": [10.5, 10.5, 29.0], "elements": "O O O Si O O Si Si O O O O O O Si O O Si Si O O O Si O O Si Si Si Si O O O Si Si O O O O O O O O O Si O Si O O O O O O Si Si Si O Si O Si O Si O O Si O Si Si O O O O O O O Hf O O O Hf O O O Hf O O O O Hf Hf Hf O Hf Hf Hf O Hf Hf O Hf O Hf Hf O O O Hf Hf O O O O O Hf O O O Hf O O O Hf Hf O Hf O Hf Hf O O O O O O O O O Hf O O O O O O O O Ag O Ag O Ag B Ag O B Ag Ag O O", "tags": "00101011101100111000011000001111010101111000110011001100011111110000110021212221121112122211212111211121221221111212221222212111111222112222121211111111111111", "positions_angstrom": [[1.993, 1.491, 9.08], [4.124, 2.274, 7.683], [2.103, 8.739, 13.167], [9.264, 4.665, 6.159], [8.683, 8.794, 10.486], [5.684, 2.677, 5.652], [6.166, 9.975, 8.969], [3.459, 4.906, 10.978], [10.219, 0.311, 11.28], [8.797, 4.752, 7.714], [9.994, 9.103, 13.135], [0.671, 5.93, 10.074], [2.145, 7.383, 8.143], [10.11, 0.345, 8.836], [5.499, 6.42, 12.793], [0.585, 1.021, 13.647], [4.725, 5.141, 12.072], [0.971, 0.713, 8.073], [4.201, 2.12, 6.077], [4.209, 0.537, 5.715], [8.827, 8.846, 6.168], [2.159, 1.583, 15.267], [10.018, 9.731, 10.104], [0.707, 1.694, 6.79], [6.186, 9.282, 6.148], [2.077, 8.446, 6.911], [9.853, 7.606, 6.478], [4.667, 9.713, 6.536], [5.656, 0.178, 11.795], [4.459, 7.67, 12.954], [6.137, 6.129, 14.253], [7.329, 4.78, 9.941], [0.854, 7.152, 9.108], [8.514, 4.007, 11.011], [7.365, 2.613, 7.782], [2.063, 4.753, 11.854], [4.688, 10.034, 8.125], [6.249, 8.502, 9.711], [0.526, 6.73, 12.727], [0.717, 8.594, 9.988], [4.162, 10.083, 12.099], [10.065, 7.369, 8.105], [2.804, 2.816, 5.504], [7.881, 3.848, 8.7], [5.927, 0.524, 10.197], [7.416, 2.101, 13.175], [1.689, 9.894, 7.515], [1.978, 3.761, 7.781], [9.751, 4.714, 11.744], [6.783, 6.953, 11.774], [3.549, 8.567, 6.235], [7.71, 10.076, 8.172], [3.678, 9.056, 13.366], [0.656, 5.542, 11.664], [2.926, 2.761, 8.65], [8.186, 3.61, 5.486], [1.425, 3.113, 6.396], [6.73, 9.496, 12.132], [9.967, 0.197, 12.869], [8.499, 0.859, 13.207], [7.216, 8.37, 11.07], [5.989, 1.446, 12.718], [7.52, 2.58, 14.689], [0.673, 8.086, 13.642], [9.304, 6.249, 5.742], [7.235, 2.443, 6.16], [7.643, 9.903, 6.561], [7.726, 0.898, 5.87], [8.924, 3.073, 9.755], [3.49, 6.216, 10.062], [0.268, 4.088, 5.825], [0.856, 7.983, 5.927], [8.35, 4.804, 23.462], [9.468, 8.293, 19.955], [1.806, 3.051, 23.086], [3.524, 3.555, 9.978], [8.348, 1.304, 23.457], [0.334, 10.052, 21.7], [9.721, 8.301, 21.987], [1.766, 1.253, 19.608], [0.472, 7.883, 15.206], [0.332, 3.053, 21.698], [8.354, 9.985, 19.335], [2.064, 5.891, 17.57], [9.074, 4.865, 19.706], [3.057, 10.059, 21.502], [4.47, 7.968, 19.709], [1.807, 10.052, 23.088], [1.807, 6.55, 23.082], [7.057, 6.551, 23.09], [1.59, 3.165, 17.891], [7.948, 0.81, 15.791], [4.473, 8.304, 21.984], [2.921, 10.058, 19.236], [3.101, 8.304, 23.454], [9.788, 8.416, 16.831], [8.273, 6.851, 19.269], [9.592, 1.254, 19.803], [7.053, 3.051, 23.086], [7.67, 3.302, 12.15], [8.234, 2.848, 19.376], [5.784, 1.352, 18.275], [0.658, 1.303, 23.514], [9.719, 6.506, 17.71], [3.101, 4.801, 23.452], [9.72, 1.302, 21.986], [0.316, 4.8, 18.258], [5.91, 8.305, 23.514], [5.583, 3.051, 21.696], [4.317, 1.427, 19.845], [2.096, 0.117, 17.398], [9.639, 3.097, 17.933], [3.662, 0.616, 16.225], [3.059, 6.553, 21.498], [4.091, 2.397, 17.458], [5.585, 6.553, 21.7], [4.468, 1.301, 21.986], [0.66, 4.804, 23.512], [10.31, 1.292, 15.895], [8.308, 10.052, 21.503], [7.056, 10.052, 23.086], [9.719, 4.802, 21.987], [8.351, 8.302, 23.46], [0.418, 1.376, 18.048], [0.66, 8.299, 23.513], [2.756, 6.465, 19.385], [3.009, 2.994, 19.372], [4.519, 10.183, 17.93], [5.927, 0.923, 16.116], [6.811, 8.413, 19.938], [8.047, 8.431, 17.834], [8.307, 6.552, 21.504], [0.335, 6.551, 21.692], [5.908, 4.802, 23.511], [10.13, 9.948, 18.008], [6.611, 3.266, 18.32], [4.472, 4.802, 21.982], [5.907, 1.301, 23.513], [3.054, 3.047, 21.499], [3.099, 1.303, 23.462], [7.001, 1.092, 19.865], [8.305, 3.055, 21.502], [1.373, 4.969, 19.884], [5.587, 10.053, 21.694], [4.036, 4.759, 19.783], [3.487, 4.438, 16.81], [4.002, 9.694, 14.777], [3.298, 8.426, 10.469], [6.193, 6.627, 18.593], [5.81, 6.39, 16.475], [0.856, 1.32, 14.986], [5.566, 6.131, 9.371], [1.997, 8.314, 19.279], [5.782, 7.714, 19.372], [6.245, 3.699, 16.174], [7.335, 7.908, 14.708], [8.538, 9.442, 15.48], [7.955, 0.902, 17.712]]}, "structure_after_r2SCAN": {"cell_angstrom": [10.5, 10.5, 29.0], "elements": "O O O Si O O Si Si O O O O O O Si O O Si Si O O O Si O O Si Si Si Si O O O Si Si O O O O O O O O O Si O Si O O O O O O Si Si Si O Si O Si O Si O O Si O Si Si O O O O O O O Hf O O O Hf O O O Hf O O O O Hf Hf Hf O Hf Hf Hf O Hf Hf O Hf O Hf Hf O O O Hf Hf O O O O O Hf O O O Hf O O O Hf Hf O Hf O Hf Hf O O O O O O O O O Hf O O O O O O O O Ag O Ag O Ag B Ag O B Ag Ag O O", "tags": "00101011101100111000011000001111010101111000110011001100011111110000110021212221121112122211212111211121221221111212221222212111111222112222121211111111111111", "positions_angstrom": [[1.993, 1.491, 9.08], [4.124, 2.274, 7.683], [2.217, 8.646, 13.09], [9.264, 4.665, 6.159], [8.71, 8.754, 10.426], [5.684, 2.677, 5.652], [6.17, 9.963, 8.979], [3.502, 4.842, 10.944], [10.251, 0.279, 11.26], [8.797, 4.752, 7.714], [10.148, 9.02, 13.094], [0.692, 5.875, 10.0], [2.145, 7.383, 8.143], [10.11, 0.345, 8.836], [5.58, 6.309, 12.691], [0.743, 0.957, 13.563], [4.802, 5.024, 11.973], [0.971, 0.713, 8.073], [4.201, 2.12, 6.077], [4.209, 0.537, 5.715], [8.827, 8.846, 6.168], [2.426, 1.186, 15.174], [10.028, 9.711, 10.092], [0.707, 1.694, 6.79], [6.186, 9.282, 6.148], [2.077, 8.446, 6.911], [9.853, 7.606, 6.478], [4.667, 9.713, 6.536], [5.725, 0.109, 11.819], [4.509, 7.534, 12.703], [6.174, 6.017, 14.139], [7.324, 4.69, 9.984], [0.854, 7.152, 9.108], [8.551, 3.885, 11.015], [7.365, 2.613, 7.782], [2.093, 4.664, 11.783], [4.688, 10.034, 8.125], [6.265, 8.471, 9.67], [0.594, 6.679, 12.587], [0.737, 8.58, 9.98], [4.229, 10.017, 12.078], [10.065, 7.369, 8.105], [2.804, 2.816, 5.504], [7.881, 3.848, 8.7], [5.965, 0.492, 10.217], [7.547, 1.943, 13.254], [1.689, 9.894, 7.515], [1.978, 3.761, 7.781], [9.783, 4.65, 11.691], [6.855, 6.853, 11.651], [3.549, 8.567, 6.235], [7.71, 10.076, 8.172], [3.802, 8.898, 13.282], [0.694, 5.456, 11.586], [2.926, 2.761, 8.65], [8.186, 3.61, 5.486], [1.425, 3.113, 6.396], [6.782, 9.402, 12.098], [10.099, 0.11, 12.86], [8.606, 0.676, 13.233], [7.253, 8.302, 11.02], [6.1, 1.333, 12.778], [7.709, 2.387, 14.76], [0.8, 7.97, 13.569], [9.304, 6.249, 5.742], [7.235, 2.443, 6.16], [7.643, 9.903, 6.561], [7.726, 0.898, 5.87], [8.962, 3.046, 9.696], [3.508, 6.149, 10.015], [0.268, 4.088, 5.825], [0.856, 7.983, 5.927], [8.679, 4.294, 23.4], [9.776, 7.792, 19.873], [2.134, 2.542, 23.024], [3.572, 3.505, 9.949], [8.676, 0.795, 23.396], [0.663, 9.543, 21.639], [10.049, 7.792, 21.925], [2.05, 0.759, 19.56], [0.661, 7.616, 15.099], [0.661, 2.544, 21.637], [8.632, 9.481, 19.307], [2.326, 5.431, 17.503], [9.406, 4.366, 19.643], [3.386, 9.55, 21.441], [4.79, 7.452, 19.639], [2.135, 9.543, 23.026], [2.135, 6.041, 23.02], [7.386, 6.042, 23.028], [1.866, 2.678, 17.827], [8.193, 0.475, 15.782], [4.801, 7.794, 21.922], [3.214, 9.572, 19.192], [3.429, 7.794, 23.392], [9.994, 7.965, 16.788], [8.583, 6.337, 19.236], [9.882, 0.756, 19.738], [7.382, 2.542, 23.025], [7.804, 3.106, 12.165], [8.526, 2.346, 19.341], [6.067, 0.862, 18.269], [0.986, 0.793, 23.452], [9.991, 6.031, 17.629], [3.429, 4.292, 23.391], [10.049, 0.793, 21.925], [0.591, 4.31, 18.199], [6.238, 7.796, 23.453], [5.911, 2.541, 21.634], [4.601, 0.938, 19.782], [2.371, -0.337, 17.338], [9.901, 2.605, 17.863], [3.916, 0.238, 16.212], [3.388, 6.044, 21.436], [4.364, 1.951, 17.407], [5.914, 6.044, 21.638], [4.796, 0.792, 21.925], [0.988, 4.295, 23.45], [10.589, 0.879, 15.843], [8.637, 9.543, 21.441], [7.384, 9.543, 23.025], [10.047, 4.293, 21.925], [8.679, 7.793, 23.398], [0.702, 0.891, 18.016], [0.988, 7.79, 23.451], [3.056, 5.968, 19.34], [3.28, 2.528, 19.334], [4.792, 9.72, 17.848], [6.202, 0.526, 16.054], [7.125, 7.897, 19.92], [8.28, 7.959, 17.773], [8.636, 6.043, 21.442], [0.664, 6.042, 21.631], [6.237, 4.292, 23.449], [10.401, 9.469, 17.934], [6.873, 2.762, 18.341], [4.8, 4.292, 21.92], [6.235, 0.792, 23.451], [3.382, 2.538, 21.438], [3.428, 0.794, 23.4], [7.284, 0.579, 19.841], [8.633, 2.546, 21.441], [1.688, 4.447, 19.808], [5.915, 9.544, 21.632], [4.339, 4.264, 19.686], [3.696, 3.97, 16.689], [4.266, 9.357, 14.704], [3.279, 8.349, 10.473], [6.527, 6.114, 18.56], [5.904, 6.05, 16.495], [1.107, 1.019, 14.929], [5.593, 6.101, 9.38], [2.311, 7.827, 19.23], [6.105, 7.194, 19.344], [6.383, 3.363, 16.277], [7.383, 7.68, 14.773], [8.727, 9.104, 15.456], [8.218, 0.428, 17.689]]}, "run_times": ["melt and quench of 2 cells with the learned potential PET-MAD, 64 runs (158 atoms): 3,214 to 6,331 s each on 4 vCPUs (AMD EPYC, Intel Xeon).", "r²SCAN relaxation, 126 runs (158 atoms): 135 to 856 s each on 16 vCPUs (AMD EPYC, Intel Xeon).", "HSE06 single point, 4 runs (158 atoms): 378 to 540 s each on 16 vCPUs (AMD EPYC)."]}